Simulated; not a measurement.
{"formula": "ScRu", "space_group": "Pm-3m", "property": "relaxed structure and ground state", "method": {"name": "HSEsol", "program": "dft", "in_general": "The crystal is relaxed with density functional theory in a plane-wave PAW code, using HSEsol, a hybrid of PBEsol with a quarter of exact exchange at short range, with spin. DFT starts from a learned potential's guess (PET-MAD or PET-OMat) where that lies near the starting structure, and from the starting structure too where the guess goes far. A few collinear magnetic orders are tried wherever a moment survives, and the relaxation keeps the starting symmetry unless such an order lowers it. All this is at 0 K, for perfectly ordered crystals, without zero-point energy, spin–orbit coupling, a Hubbard U or long-range dispersion forces. Here r²SCAN relaxes each crystal first and searches its magnetic orders. HSEsol then relaxes it again on a coarser k-mesh, and its energy is corrected to the usual mesh by the change that r²SCAN shows between the two. In HSE06, where we tested it, that leaves an error of about 2 meV per atom in an insulator, and up to 20 in a metal. Where both functionals give a crystal no moments and a gap of over 0.15 eV, and r²SCAN shows that the coarser mesh displaces its structure, that is corrected in the same way.", "caveats": ["HSEsol keeps HSE06's screening length, which HSE06's authors chose partly by its agreement with 13 solids' measured band gaps."]}, "notes": ["HSEsol began from r²SCAN's result, and ran on a coarser k-mesh. Its energy is corrected to the usual mesh by the change that r²SCAN shows between the two, which in a metal leaves it uncertain by 5 to 20 meV per atom."], "values": {"volume_Å3_per_atom": 15.76, "density_g_per_cm3": 7.69, "formation_energy_eV_per_atom": -0.677, "band_gap_eV": 0.0, "magnetic_order": "none"}, "structure": {"cell": {"a": 3.159}, "sites": [["Sc", "1a", 0, 0, 0], ["Ru", "1b", 0.5, 0.5, 0.5]], "relaxed_in": "HSEsol", "starting_structure": "a measured one from the Crystallography Open Database", "before_relaxation": {"space_group": "Pm-3m", "cell": {"a": 3.203}, "sites": [["Sc", "1a", 0, 0, 0], ["Ru", "1b", 0.5, 0.5, 0.5]]}}, "measured": ["Measured at an unlisted temperature: a = 3.203 Å (Transactions of the Metallurgical Society of AIME 224, 1082, 1962; COD 1523180). The relaxed volume is 4.1% smaller."], "notes_on_the_results": {"notes": ["Relaxed ScRu: space group Pm-3m, 2 atoms in the primitive cell, 15.76 Å³ per atom, 7.69 g/cm³", "Neighbours: Sc has 8 Ru at 2.74 Å and 6 Sc at 3.16 Å. Ru has 8 Sc at 2.74 Å and 6 Ru at 3.16 Å.", "Formation energy: −0.677 eV per atom, from hcp Sc (space group P6_3/mmc, ferromagnetic in the lowest state that our search found in HSEsol, unlike the real metal) and hcp Ru (space group P6_3/mmc).", "Magnetism: no moments. No lower state with moments came from a search in r²SCAN, or from a start with high spins in HSEsol.", "r²SCAN had relaxed the crystal to 16.28 Å³ per atom.", "Band gap (HSEsol): none, so it is a metal."]}, "run_times": {"this_calculation": ["r²SCAN single point, 11 runs: from 2 s (2 atoms, 13×13×13 k-mesh, light settings) to 30 s (4 atoms, 1,024 k-points, spin-polarised, light settings) on 4 vCPUs, summing to 89 s.", "r²SCAN relaxation, 2 runs (2 atoms, 4 steps): 7 s (2,916 k-points) and 19 s (6,912 k-points) on 4 vCPUs (Intel Xeon).", "HSEsol single point, 3 runs (2 atoms, 1,372 k-points): from 30 s to 2.1 min (spin-polarised) on 16 vCPUs, summing to 3.1 min.", "HSEsol relaxation (2 atoms, 1,372 k-points, 5 steps): 74 s on 16 vCPUs (AMD EPYC).", "Together these used 78 vCPU-minutes."]}}